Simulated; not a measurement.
{"formula": "Ca2ErRuO6", "space_group": "P2_1/c", "property": "orbital make-up of the electronic states", "method": {"name": "r²SCAN, with Löwdin's projections of the states", "program": "our DFT code", "known_error": "In our tests on 61 crystals, our DFT code and VASP agreed within 0.05 eV on a centre and 1 point on a share nine times in ten, but another choice of orbitals often changes a share by 10 to 60% of itself, and typically moves a centre by 0.1 eV, or by 0.3 for an early metal's d and 0.7 for a metal's p."}, "notes": ["Our DFT code projects the states on free atoms' orbitals, made orthogonal by Löwdin's method, and our own script averages over energy, so counts and shares are approximate.", "A shell's centre is the mean energy of the middle 80% of its filled states, over all its element's atoms, and its marks are the means around their 10% and 90% points. Its count includes its share of the bonds, so a formally empty shell has one too.", "What a shell has below the lowest energy that is counted, as in the 2s bands of N, O and F, is left out, so its count can be short.", "Energies are from the valence-band top, and states are counted down to −12 eV. A shell may have gaps between its marks, so its centre is a mean and needn't be a level. Weight in a distant band can pull a mark far out, and the centre too.", "The shares of the highest filled and the lowest empty state are means over any states that are degenerate with them. Those within 0.3 eV can differ, since a flatter band nearby can outweigh that state.", "The rest of the states lies in shells that aren't named, such as most elements' outer s, or in no orbital, as between the atoms. Most metals' empty p shells aren't projected on, so their neighbours' counts and shares take in part of that weight.", "The empty d shell of Ca is projected on for the shares, and not for the counts.", "The d shells of Ca and Er are wide enough to take in part of the neighbours' states, so their weight in the filled states can be too high.", "The remaining notes are on the crystal's structure and ground state.", "Er is calculated as trivalent, with its 4f electrons held in the core, so their moment and levels are left out. Its PAW file is pslibrary's, regenerated with an added f projector that was set by agreement with VASP.", "r²SCAN can choose the wrong magnetic order, or give one to a crystal that really has none."], "caution": "The crystal's structure or ground state is in some doubt; see the notes after the results.", "values": {"filled_shells": {"Er 5d": {"electrons_per_atom": 1.3, "centre_eV": -3.16, "lower_mark_eV": -5.4, "upper_mark_eV": -1.4}, "Ru 4d": {"electrons_per_atom": 5.5, "centre_eV": -4.17, "lower_mark_eV": -5.6, "upper_mark_eV": -0.3}, "O 2p": {"electrons_per_atom": 5.0, "centre_eV": -2.56, "lower_mark_eV": -5.0, "upper_mark_eV": -1.0}}, "shares_within_0.3_eV_of_the_valence_band_top_percent": {"O 2p": 57, "Ru 4d": 37, "Ca 3d": 2, "Er 5d": 1, "the rest": 3}, "shares_within_0.3_eV_of_the_conduction_band_bottom_percent": {"Ru 4d": 67, "O 2p": 22, "Er 5d": 7, "Ca 3d": 2, "the rest": 2}, "shares_of_the_highest_filled_state_percent": {"O 2p": 58, "Ru 4d": 37, "Ca 3d": 2, "Er 5d": 1, "the rest": 2}, "shares_of_the_lowest_empty_state_percent": {"Ru 4d": 70, "O 2p": 16, "Er 5d": 10, "Ca 3d": 2, "the rest": 2}}, "structure": {"cell": {"a": 5.522, "b": 5.736, "c": 9.628, "beta": 124.53}, "sites": [["Ca", "4e", 0.2652, 0.0566, 0.749], ["Er", "2a", 0, 0, 0], ["Ru", "2d", 0.5, 0, 0.5], ["O", "4e", 0.1601, 0.041, 0.2667], ["O", "4e", 0.2675, 0.6871, 0.0531], ["O", "4e", 0.3786, 0.2166, 0.0598]], "relaxed_in": "r²SCAN", "starting_structure": "a calculated one from the Alexandria database"}, "ground_state": {"method": "r²SCAN", "program": "our DFT code", "energy_above_hull_meV_per_atom": 0, "magnetic_order_without_4f_moments": "antiferromagnetic"}, "notes_on_the_results": {"notes": ["The remaining notes are on the crystal's structure and ground state.", "Learned potentials relaxed some other structures of this formula and put them higher, and DFT didn't calculate them, so one may still be lower.", "Without a U, the gap in r²SCAN of a compound with moments on an open d shell can be several times too narrow.", "The ground state leaves out spin–orbit coupling, which is strong on Ru, and can change or remove the moments, and with them the order and any gap."]}, "run_times": {"this_property": ["Our DFT code, r²SCAN single point with density of states, 2 runs (20 atoms, 100 k-points, 700-point k-mesh for the density of states, spin-polarised): 74 to 86 s each on 16 vCPUs (AMD EPYC).", "Of these, the runs added for the analysis of the shells (methods run: r²SCAN) used 23 vCPU-minutes.", "Of these, the runs added for the analysis of the band edges (methods run: r²SCAN) used 20 vCPU-minutes.", "A calculation may also rest on runs that weren't added for it."]}}